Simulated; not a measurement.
{"formula": "Hf5In2", "space_group": "C2/m", "property": "electric field gradients and quadrupole couplings", "method": {"name": "r²SCAN", "program": "dft", "known_error": "In our tests on 74 crystals, 83 quadrupole couplings of various elements lay typically 10% from the measured ones, and within 25% four times in five, though small ones can be far off."}, "notes": ["The gradients are for atoms at rest. Vzz is the tensor's principal value of largest size. A coupling is the size of eQVzz/h, for the isotope's tabulated quadrupole moment Q (Stone, IAEA, INDC(NDS)-0833, 2021). A site's number counts its element's sites in the structure's order.", "Spin–orbit coupling is left out, which can move the gradients at and beside Hf and In. In our tests it moved some heavy elements' by next to nothing, and Bi's in Bi₂Se₃ by over half."], "caution": "Some of these results are doubtful; see the notes after them.", "structure": {"cell": {"a": 13.511, "b": 3.157, "c": 7.745, "beta": 111.16}, "sites": [["Hf", "2a", 0, 0, 0], ["Hf", "4i", 0.145, 0, 0.43], ["Hf", "4i", 0.2813, 0, 0.8467], ["In", "4i", 0.4277, 0, 0.2753]], "relaxed_in": "r²SCAN", "starting_structure": "a calculated one from the Alexandria database"}, "values": {"sites": {"Hf1": {"Vzz_1e21_V_per_m2": 15.5, "asymmetry": 0.31, "isotope": "177Hf", "quadrupole_coupling_size_MHz": 1265, "highest_NQR_line_MHz": 268}, "Hf2": {"Vzz_1e21_V_per_m2": 4.64, "asymmetry": 0.7, "isotope": "177Hf", "quadrupole_coupling_size_MHz": 378, "highest_NQR_line_MHz": 76.8}, "Hf3": {"Vzz_1e21_V_per_m2": 10.0, "asymmetry": 0.29, "isotope": "177Hf", "quadrupole_coupling_size_MHz": 818, "highest_NQR_line_MHz": 174}, "In": {"Vzz_1e21_V_per_m2": 9.45, "asymmetry": 0.97, "Vzz_axis": "along b (towards a neighbouring In)", "isotope": "115In", "quadrupole_coupling_size_MHz": 176, "highest_NQR_line_MHz": 27.1}}}, "ground_state": {"method": "r²SCAN", "program": "dft", "energy_above_hull_meV_per_atom": 49, "magnetic_order": "none"}, "notes_on_the_results": {"notes": ["By Löwdin's projections, In's p orbital along the axis of Vzz holds 0.72 electrons, and the two across it 0.89 each on average. These counts move charge from anions to cations, so they compare only between sites with like neighbours, and to about 0.03 electron. In our tests an imbalance of under 0.2 electron followed the gradient poorly.", "At Hf1, Hf2 and Hf3, a coarser mesh of k-points may change the gradient by up to a quarter, or by 0.04 × 10²¹ V/m² where it is small.", "Where the asymmetry is near 1, Vzz's sign and axis say little."]}, "run_times": {"this_property": ["r²SCAN single point with electric field gradients, 2 runs (7 atoms): 23 s (1,323 k-points) and 54 s (2,673 k-points) on 16 vCPUs (AMD EPYC).", "r²SCAN single point (7 atoms, 540 k-points): 46 s on 4 vCPUs (AMD EPYC).", "Together these used 24 vCPU-minutes."]}}